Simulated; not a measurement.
{"what": "The passage of one Bi atom through monolayer 1T-HfSe₂ with no defect.", "series": ["Metals through monolayer 1T-HfSe₂ with no defect (the metal changes)", "Bi through openings in monolayer 1T-HfSe₂ (the opening changes)", "Bi through sheets with no defect (the sheet changes)"], "method": "Plane-wave PAW DFT in our DFT code, with a smooth cutoff about 450 eV, Gaussian smearing of 0.01 eV, a dipole correction and a search for lower electronic states at each minimum and top. Structures, and every value that names no other method, are from r²SCAN+rVV10 on Γ alone, at its own lattice constant. The values of HSE06+rVV10, rev-vdW-DF2, RPBE are single points at those structures, and not their own minima or saddles. HSE06's rVV10 has our DFT code's own fitted damping. RPBE has no dispersion. Each value under energies includes the change that r²SCAN+rVV10 gave on a Γ-centred 3×3 k-mesh. The periodic cell is neutral, with one guest, and the sheet free-standing, with no substrate, metal film or field. Energies are static, with no zero-point or thermal terms, and with collinear spin and no spin–orbit coupling.", "search": "The learned potential PET-MAD-S 1.6 proposed the structures: it dropped the atom on up to ten spots of each face (or of one, where they're alike) and put it at 16 random places in the sheet, all within 2.5 Å of the cell's middle, and relaxed 4 ways through, of which 1 had its minima relaxed in DFT. The minima and tops given here were then relaxed in r²SCAN+rVV10, with every atom free and the cell fixed, the tops by a climbing elastic band. The atom was also dropped on any of the usual sites that those lacked in r²SCAN+rVV10 itself. The path is the lowest over all those hops, which may be joined through copies by symmetry. Hops that looked far lower than the highest weren't climbed. No path was tried on which the atom stays behind in place of one of the sheet's, so a lower route may exist. The landings and the path were chosen on the coarser k-mesh. In choosing the deepest minimum, two more within 0.15 eV of the lowest were also compared on the finer one.", "lab_check": "The barriers are unchecked, as we found no measured one for a metal's passage through a known opening. Against related measurements, mostly on supported sheets or bulk crystals, r²SCAN+rVV10 missed two of our marks. Taking a top under the free atom's energy plus 0.3 eV as passable, it gave 4 of 5 reported outcomes (3 of them inferred with DFT's help), but not the only one that was blocked, Au at bilayer silica. For K on graphene it gave a binding 46% (0.46 eV) stronger, and a height just over 7% lower, than those on graphite, against marks of 25% and 7%. It met our marks on 6 bond lengths in graphene's holes (1.2% off on average; 4 are EXAFS fits of N-doped carbon powders) and on adatoms' sites and magnetism (5 of 6 right, but not Co's site).", "known_errors": "The search can miss a lower path or minimum. A second one, with other random starts and twice the effort, moved 5 of 58 random cases' barriers by over 0.1 eV: one down by 0.4 eV (53%), and four up by 8 to 14%. Another learned potential led DFT to a barrier over 0.1 eV lower in 2 of 27 (by 4 to 5%), and to such a deeper minimum in 1 of 28 (by 7% of its binding). Cells about twice as large moved 10 barriers by 0.05 eV on average (1.5% of their mean, but 45% of the smallest), and their binding energies by up to 7%, though the cases that depend most on the k-mesh weren't among them. In 4 cases VASP, on the same structures, differed by up to 0.02 eV in the barrier (at most 8%) and up to 0.13 eV in the binding energy (29% of that one).", "definitions": "A minimum counts if the guest has pulled none of the sheet's atoms from its place, or else only where no other was found. A landing is the lowest such one that an atom dropped from that side relaxed into, which can lie within the sheet, or at which the proposed paths stopped at over 2.1 Å from the middle on that side, if the way from there has the same top. A barrier is the path's top over that landing, so it leaves out the energy to get away again afterwards. The binding energy is the free atom's and the empty sheet's, less that of the deepest minimum that counts, which needn't lie on the path. A height is over the sheet's middle plane, as that lies about the atom. The solid metal is rhombohedral Bi.", "doubts": ["Some of these results are doubtful; see the notes after them."], "empty_sheet": {"cell": "Hf16Se32", "unstrained_lattice_constant_A": 3.755, "faces_are_alike": true, "widest_straight_channel_radius_to_the_nuclei_A": 1.24, "cell_moment_muB": {"r²SCAN+rVV10": 0.0, "HSE06+rVV10": 0.0, "rev-vdW-DF2": 0.0, "RPBE": 0.0}, "highest_filled_and_lowest_empty_level_from_the_upper_vacuum_eV": {"r²SCAN+rVV10": [-5.88, -4.96], "HSE06+rVV10": [-6.13, -4.84]}}, "free_atom_moment_muB": {"r²SCAN+rVV10": 3.0, "HSE06+rVV10": 3.0, "rev-vdW-DF2": 3.0, "RPBE": 3.0}, "outcome": "In r²SCAN+rVV10 the cell's moment is 3 μB at the upper landing and 1 at the top, so the barrier assumes that the spin changes freely on the way.", "energies": {"barrier_from_above_eV": {"r²SCAN+rVV10": 3.27, "HSE06+rVV10": 3.07, "rev-vdW-DF2": 2.55, "RPBE": 2.79}, "binding_energy_eV": {"r²SCAN+rVV10": 0.26, "HSE06+rVV10": 0.32, "rev-vdW-DF2": 0.54, "RPBE": 0.01}, "top_over_the_free_atom_eV": {"r²SCAN+rVV10": 3.01, "HSE06+rVV10": 2.75, "rev-vdW-DF2": 2.01, "RPBE": 2.78}, "deepest_minimum_over_the_solid_metal_eV": {"r²SCAN+rVV10": 2.28}, "top_over_the_solid_metal_eV": {"r²SCAN+rVV10": 5.56}}, "agreement": {"barrier_from_above": "The 4 functionals span 0.72 eV (22% of r²SCAN+rVV10's value), and agree on the sign.", "binding_energy": "The 4 functionals span 0.53 eV (204% of r²SCAN+rVV10's value), and agree on the sign.", "top_over_the_free_atom": "The 4 functionals span 1.00 eV (33% of r²SCAN+rVV10's value), and agree on the sign."}, "rates": {"about": "log₁₀ of the passages a second of an atom at the upper landing, by Arrhenius's law with an assumed, and not calculated, attempt frequency of 10¹³ per second. It leaves out getting away on the far side, and the atom's leaving by easier ways.", "at_100_C": {"r²SCAN+rVV10": -31.2, "HSE06+rVV10": -28.5, "rev-vdW-DF2": -21.4, "RPBE": -24.7, "spread_in_decades": 9.7}, "at_400_C": {"r²SCAN+rVV10": -11.5, "HSE06+rVV10": -10.0, "rev-vdW-DF2": -6.1, "RPBE": -7.9, "spread_in_decades": 5.4}}, "landing_from_above": {"height_A": 4.16, "nearest_neighbours_A": {"Se": [2.65]}, "guest_hirshfeld_moment_muB": 1.83, "guest_bader_charge_e": 0.47, "largest_move_of_a_sheet_atom_A": 0.17, "cell_moment_muB": {"r²SCAN+rVV10": 3.0, "HSE06+rVV10": 3.0, "rev-vdW-DF2": 3.0, "RPBE": 3.0}, "about_the_moments": "On the finer k-mesh r²SCAN+rVV10 gives the cell 2.78 μB, so these moments, and the splitting of any levels, come partly from the coarser one.", "highest_filled_and_lowest_empty_level_from_the_upper_vacuum_eV": {"r²SCAN+rVV10": [-4.57, -4.43], "HSE06+rVV10": [-4.6, -4.29]}}, "top_of_the_path": {"height_A": 0.97, "nearest_neighbours_A": {"Se": [2.69], "Hf": [2.81, 2.86, 3.22]}, "guest_hirshfeld_moment_muB": 0.05, "guest_bader_charge_e": 0.27, "sheet_bonds_opened": ["Hf–Se from 2.67 to 4.14 Å", "Hf–Se from 2.67 to 4.19 Å", "Hf–Se from 2.67 to 5.35 Å"], "largest_move_of_a_sheet_atom_A": 1.62, "cell_moment_muB": {"r²SCAN+rVV10": 1.0, "HSE06+rVV10": 1.0, "rev-vdW-DF2": 1.0, "RPBE": 1.0}, "about_the_moments": "On the finer k-mesh r²SCAN+rVV10 gives the cell 0.11 μB, so these moments, and the splitting of any levels, come partly from the coarser one.", "highest_filled_and_lowest_empty_level_from_the_upper_vacuum_eV": {"r²SCAN+rVV10": [-5.04, -4.89], "HSE06+rVV10": [-5.09, -4.78]}, "energy_of_bending_the_sheet_alone_eV": 4.34}, "path": {"about": "From above to below, in r²SCAN+rVV10, without the finer mesh. Energies count from the landing from above, and the images' include the smearing's entropy.", "steps": [{"minimum_eV": 0.0, "height_A": 4.16, "nearest_neighbours_A": {"Se": [2.65]}}, {"hop": "not climbed, as it looked far lower than the highest"}, {"minimum_eV": 0.06, "height_A": 2.92, "nearest_neighbours_A": {"Se": [2.77, 2.78, 2.78], "Hf": [2.9]}}, {"hop": "climbed", "top_eV": 2.6, "images_height_A": [2.92, 2.57, 2.41, 2.28, 0.97, -0.23, -2.11, -2.28, -2.92], "images_eV": [0.06, 0.36, 0.53, 0.82, 2.6, 2.6, 1.57, 0.75, 0.06], "images_cell_moment_muB": [1.0, 1.0, 1.0, 1.0, 1.0, 1.0, 1.0, 1.0, 1.0]}, {"minimum_eV": 0.06, "height_A": -2.92, "nearest_neighbours_A": {"Se": [2.77, 2.78, 2.78], "Hf": [2.9]}}, {"hop": "not climbed, as it looked far lower than the highest"}, {"minimum_eV": 0.0, "height_A": -4.16, "nearest_neighbours_A": {"Se": [2.65]}}]}, "structures": {"about": "Cartesian positions in Å, from r²SCAN+rVV10, of the guest and of 24 of the sheet's atoms about its way.", "cell": [[15.019, 0.0, 0.0], [-7.51, 13.007, 0.0], [0.0, 0.0, 17.0]], "empty": ["Hf -0.94 1.63 0.00", "Se 0.94 0.54 1.56", "Se -0.94 -0.54 -1.55", "Se -0.94 3.79 1.56", "Se -2.82 2.71 -1.56", "Hf 2.82 -4.88 0.00", "Hf 0.94 -1.63 0.00", "Se 2.82 -2.71 1.55", "Se 0.94 -3.79 -1.56", "Hf 2.81 1.63 0.00", "Se 4.69 0.54 1.56", "Se 2.82 -0.54 -1.56", "Se 0.94 2.71 -1.56", "Hf 4.69 -1.62 0.00", "Se -2.82 -5.96 1.56", "Se -4.69 -2.71 1.56", "Hf -4.69 1.62 0.00", "Se -2.82 0.54 1.56", "Se -4.69 -0.54 -1.56", "Hf -0.94 -4.88 0.00", "Se 0.94 -5.96 1.56", "Hf -2.82 -1.62 0.00", "Se -0.94 -2.71 1.56", "Se -2.82 -3.79 -1.55"], "landing_from_above": ["Bi 0.95 0.50 4.07", "Hf -1.06 1.69 -0.10", "Se 0.94 0.54 1.42", "Se -0.93 -0.54 -1.55", "Se -0.93 3.77 1.55", "Se -2.88 2.75 -1.61", "Hf 2.83 -4.90 0.03", "Hf 0.94 -1.76 -0.10", "Se 2.80 -2.69 1.55", "Se 0.94 -3.87 -1.61", "Hf 2.94 1.69 -0.10", "Se 4.67 0.55 1.55", "Se 2.81 -0.54 -1.55", "Se 0.94 2.70 -1.55", "Hf 4.70 -1.63 -0.02", "Se -2.82 -5.96 1.60", "Se -4.68 -2.70 1.56", "Hf -4.72 1.62 0.03", "Se -2.80 0.55 1.55", "Se -4.70 -0.53 -1.54", "Hf -0.95 -4.90 0.03", "Se 0.94 -5.95 1.59", "Hf -2.82 -1.63 -0.02", "Se -0.92 -2.69 1.55", "Se -2.81 -3.80 -1.55"], "top_of_the_path": ["Bi -1.26 -1.95 0.81", "Hf -1.02 1.56 -0.35", "Se 0.83 0.81 1.70", "Se -1.11 -0.47 -1.97", "Se -0.95 3.73 1.35", "Se -2.85 2.79 -1.80", "Hf 2.98 -4.95 0.39", "Hf 1.51 -1.59 1.02", "Se 3.38 -2.89 2.14", "Se 0.79 -3.62 -0.68", "Hf 2.80 1.69 0.13", "Se 4.73 0.60 1.69", "Se 2.66 -0.71 -1.11", "Se 1.05 2.64 -1.63", "Hf 4.81 -1.62 0.19", "Se -3.08 -5.81 1.51", "Se -4.65 -2.59 0.95", "Hf -4.81 1.68 -0.32", "Se -2.92 0.43 1.11", "Se -5.20 -0.28 -2.20", "Hf -0.63 -5.10 0.98", "Se 1.30 -6.34 2.04", "Hf -3.32 -1.57 -1.14", "Se -0.26 -3.34 2.88", "Se -3.07 -3.83 -2.19"]}, "notes_on_the_results": {"doubts": ["The finer k-mesh moved r²SCAN+rVV10's binding energy from 0.45 to 0.26 eV, so it probably depends on the cell's size too. On that mesh the guest leaves a band partly filled, which at this coverage costs an energy that a lone atom wouldn't pay.", "The finer k-mesh moved r²SCAN+rVV10's barrier from 2.60 to 3.27 eV, so it probably depends on the cell's size too. On that mesh the guest leaves a band partly filled, which at this coverage costs an energy that a lone atom wouldn't pay."]}, "run_times": ["relaxation with r²SCAN+rVV10 in our DFT code (3 atoms): 8 s on 8 vCPUs (AMD EPYC).", "starting structures, relaxed by the learned potential PET-MAD-S 1.6 (48 atoms): 27 s on 4 vCPUs (AMD EPYC).", "r²SCAN+rVV10 relaxations in our DFT code, with searches for lower electronic states, 8 runs (48 to 49 atoms): 54 to 928 s each on 16 vCPUs (AMD EPYC, Intel Xeon, Intel Xeon 6975P-C).", "a search for resting places and paths, by the learned potential PET-MAD-S 1.6 (49 atoms): 301 s on 8 vCPUs (Intel Xeon).", "r²SCAN+rVV10 climbing elastic band in our DFT code, with a search for lower electronic states at its top (49 atoms): 1,698 s on 16 vCPUs (Intel Xeon).", "single points in our DFT code, with searches for lower electronic states, by r²SCAN+rVV10, rev-vdW-DF2, RPBE, 6 runs (1 to 49 atoms): 51 to 1,546 s each on 16 vCPUs (AMD EPYC, AMD EPYC 9755, Intel Xeon).", "HSE06+rVV10 single point in our DFT code, started from r²SCAN+rVV10's, with searches for lower electronic states, 2 runs (49 atoms): 1,474 to 1,856 s each on 16 vCPUs (Intel Xeon).", "single points in our DFT code, with searches for lower electronic states, by r²SCAN+rVV10 (48 atoms): 151 s on 16 vCPUs (Intel Xeon).", "HSE06+rVV10 single point in our DFT code, started from r²SCAN+rVV10's, with searches for lower electronic states, 2 runs (1 to 48 atoms): 17 to 27 s each on one H200.", "r²SCAN+rVV10 relaxation of the solid metal in our DFT code (2 atoms): 22 s on 8 vCPUs (AMD EPYC)."]}